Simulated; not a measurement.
{"formula": "BaSb2Te4", "space_group": "Cmcm", "property": "band gap", "method": {"name": "HSE06, without phonons or spin–orbit coupling, but for the values that name the coupling", "program": "dft", "known_error": "In our tests on 27 semiconductors to which it gave under 1 eV, HSE06 missed the measured gap by 0.2 eV on average."}, "notes": ["The change that spin–orbit coupling makes to the gap is from HSE06 made self-consistent with it.", "The gap with the coupling is the one to compare with measurement.", "In our tests on 16 gaps under 4 eV, HSE06 with the coupling was 0.2 eV narrower than measured on average, and it can be 1 eV narrower in an ionic crystal.", "Coordinates of k are in the reciprocal axes of the conventional cell."], "caution": "Some of these results are doubtful; see the notes after them.", "structure": {"cell": {"a": 4.469, "b": 14.437, "c": 15.319}, "sites": [["Ba", "4c", 0, 0.108, 0.25], ["Sb", "8f", 0, 0.3651, 0.0664], ["Te", "4a", 0, 0, 0], ["Te", "4c", 0, 0.4335, 0.25], ["Te", "8f", 0, 0.2694, 0.6117]], "relaxed_in": "r²SCAN+rVV10", "starting_structure": "a calculated one from the Alexandria database"}, "values": {"band_gap_eV": 0.42, "gap_type": "direct", "valence_top_at": "zone-boundary point k = (0, 1, 0)", "conduction_bottom_at": "zone-boundary point k = (0, 1, 0)", "least_direct_gap_eV": 0.42, "band_gap_with_spin_orbit_eV": 0.06, "least_direct_gap_with_spin_orbit_eV": 0.06}, "ground_state": {"method": "r²SCAN+rVV10", "program": "dft", "energy_above_hull_meV_per_atom": 67, "band_gap_eV": 0.26, "band_gap_with_spin_orbit_eV": 0.0, "magnetic_order": "none"}, "notes_on_the_results": {"notes": ["In so narrow a gap the coupling may have inverted the bands, which this calculation doesn't check."]}, "run_times": {"this_property": ["HSE06 single point with band energies, 2 runs (14 atoms, 48 k-points): 29 s (bands at 1 k-point) and 38 s (bands at 4 k-points) on 32 vCPUs (AMD EPYC).", "HSE06 single point with band energies, 4 runs (14 atoms): from 21 s (12 k-points, bands at 4 k-points) to 27 s (20 k-points, bands at 5 k-points) on 16 vCPUs (AMD EPYC), summing to 95 s.", "HSE06+SOC single point with band energies, 4 runs (14 atoms, 20 k-points): from 3.3 min (bands at 1 k-point) to 5.2 min (bands at 5 k-points) on 16 vCPUs (AMD EPYC), summing to 18 min.", "Together these used 5.9 vCPU-hours."]}}